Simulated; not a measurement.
{"formula": "RuMo2Se4", "space_group": "P1", "property": "orbital make-up of the electronic states", "method": {"name": "r²SCAN, with Löwdin's projections of the states", "program": "our DFT code", "known_error": "In our tests on 61 crystals, our DFT code and VASP agreed within 0.05 eV on a centre and 1 point on a share nine times in ten, but another choice of orbitals often changes a share by 10 to 60% of itself, and typically moves a centre by 0.1 eV, or by 0.3 for an early metal's d and 0.7 for a metal's p."}, "notes": ["Our DFT code projects the states on free atoms' orbitals, made orthogonal by Löwdin's method, and our own script averages over energy, so counts and shares are approximate.", "A shell's centre is the mean energy of the middle 80% of its filled states, over all its element's atoms, and its marks are the means around their 10% and 90% points. Its count includes its share of the bonds, so a formally empty shell has one too.", "Energies are from the valence-band top, and states are counted down to −12 eV, or −17 for Mo 4d and Se 4p. A shell may have gaps between its marks, so its centre is a mean and needn't be a level. Weight in a distant band can pull a mark far out, and the centre too.", "The shares of the highest filled and the lowest empty state are means over any states that are degenerate with them. Those within 0.3 eV can differ, since a flatter band nearby can outweigh that state.", "The rest of the states lies in shells that aren't named, such as most elements' outer s, or in no orbital, as between the atoms. Most metals' empty p shells aren't projected on, so their neighbours' counts and shares take in part of that weight.", "These states are calculated without spin–orbit coupling, which would split Se 4p."], "caution": "The crystal's structure or ground state is in some doubt; see the notes after the results.", "values": {"filled_shells": {"Ru 4d": {"electrons_per_atom": 7.0, "centre_eV": -3.21, "lower_mark_eV": -5.4, "upper_mark_eV": -1.2}, "Mo 4d": {"electrons_per_atom": 5.1, "centre_eV": -2.69, "lower_mark_eV": -6.5, "upper_mark_eV": -0.5}, "Se 4p": {"electrons_per_atom": 4.3, "centre_eV": -3.26, "lower_mark_eV": -5.5, "upper_mark_eV": -1.0}}, "shares_within_0.3_eV_of_the_valence_band_top_percent": {"Mo 4d": 53, "Se 4p": 34, "Ru 4d": 10, "the rest": 4}, "shares_within_0.3_eV_of_the_conduction_band_bottom_percent": {"Ru 4d": 48, "Se 4p": 26, "Mo 4d": 22, "the rest": 4}, "shares_of_the_highest_filled_state_percent": {"Mo 4d": 47, "Se 4p": 37, "Ru 4d": 12, "the rest": 4}, "shares_of_the_lowest_empty_state_percent": {"Ru 4d": 51, "Se 4p": 29, "Mo 4d": 15, "the rest": 5}}, "structure": {"cell": {"a": 6.715, "b": 6.74, "c": 6.759, "alpha": 92.69, "beta": 92.99, "gamma": 94.24}, "sites": [["Ru", "1a", 0, 0, 0], ["Ru", "1a", 0.1327, 0.6846, 0.1714], ["Mo", "1a", 0.0915, 0.4758, 0.8183], ["Mo", "1a", 0.311, 0.8234, 0.86], ["Mo", "1a", 0.7847, 0.6461, 0.9538], ["Mo", "1a", 0.9621, 0.7852, 0.6476], ["Se", "1a", 0.1689, 0.1145, 0.6914], ["Se", "1a", 0.2805, 0.614, 0.5294], ["Se", "1a", 0.3225, 0.0128, 0.192], ["Se", "1a", 0.416, 0.505, 0.0337], ["Se", "1a", 0.6778, 0.9673, 0.7846], ["Se", "1a", 0.7574, 0.4507, 0.624], ["Se", "1a", 0.8283, 0.8508, 0.2804], ["Se", "1a", 0.9194, 0.3575, 0.1418]], "relaxed_in": "r²SCAN", "starting_structure": "a calculated one from the Alexandria database"}, "ground_state": {"method": "r²SCAN", "program": "our DFT code", "energy_above_hull_meV_per_atom": 48, "magnetic_order": "none"}, "notes_on_the_results": {"notes": ["The remaining notes are on the crystal's structure and ground state.", "The crystal lies 48 meV per atom above another structure of this formula, one from the Materials Project in space group P-1.", "At its size, the gap in r²SCAN is typically 20 to 40% too narrow, by our tests, and can be under half the real one."]}, "run_times": {"this_property": ["Our DFT code, r²SCAN single point with density of states (14 atoms, 5×5×5 k-mesh, 9×9×9 k-mesh for the density of states): 4.0 min on 16 vCPUs (Intel Xeon)."]}}